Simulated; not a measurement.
{"formula": "NbPd4Cu2", "space_group": "P1", "property": "Bader charges", "method": {"name": "r²SCAN, with Bader's analysis of the density", "program": "our DFT code", "known_error": "In our tests on over 100 crystals, our DFT code's and VASP's mean charges of an element differed by 0.01 e in the median, and by about 0.3 e at most, in perchlorates, where our DFT code's match a calculation with all the electrons."}, "notes": ["Sites are numbered by element in the order of the structure's list, and are given only where an element's atoms differ by 0.05 e or more.", "A Bader charge is not an oxidation state: in a salt it's usually smaller, and in an alloy it also counts how the atoms share the space.", "Our own script averages the atoms' charges, and gives any maximum of the density on a bond between two like atoms of a non-metal or metalloid to those atoms.", "Electrons between the atoms, as in an electride, count as an atom's unless the density has a maximum there."], "values": {"mean_charges_e": {"Nb": 1.45, "Pd": -0.39, "Cu": 0.06}, "charges_of_unlike_sites_e": {"Pd1": -0.41, "Pd2": -0.34, "Pd3": -0.4, "Pd4": -0.36, "Pd5": -0.48, "Pd6": -0.39, "Pd7": -0.26, "Pd8": -0.51, "Cu1": 0.03, "Cu2": 0.14, "Cu3": 0.06, "Cu4": 0.02}, "mean_basin_volumes_Å3": {"Nb": 12.8, "Pd": 15.9, "Cu": 12.1}}, "structure": {"cell": {"a": 5.465, "b": 6.123, "c": 6.657, "alpha": 111.3, "beta": 91.57, "gamma": 102.92}, "sites": [["Nb", "1a", 0, 0, 0], ["Nb", "1a", 0.415, 0.7012, 0.5822], ["Pd", "1a", 0.0694, 0.2759, 0.439], ["Pd", "1a", 0.1418, 0.5747, 0.863], ["Pd", "1a", 0.2268, 0.8633, 0.2993], ["Pd", "1a", 0.3692, 0.4271, 0.1548], ["Pd", "1a", 0.5042, -0.0004, 0.9992], ["Pd", "1a", 0.6407, 0.5659, 0.8596], ["Pd", "1a", 0.8635, 0.4129, 0.1418], ["Pd", "1a", 0.9127, 0.7263, 0.5751], ["Cu", "1a", 0.2862, 0.1394, 0.7153], ["Cu", "1a", 0.5774, 0.2809, 0.4375], ["Cu", "1a", 0.7123, 0.8599, 0.2903], ["Cu", "1a", 0.776, 0.1434, 0.7078]], "relaxed_in": "r²SCAN", "starting_structure": "a calculated one from the Alexandria database"}, "ground_state": {"method": "r²SCAN", "program": "our DFT code", "energy_above_hull_meV_per_atom": 88, "magnetic_order": "none"}, "run_times": {"this_property": ["Our DFT code, r²SCAN single point with Bader charges (14 atoms, 432 k-points): 2.4 min on 16 vCPUs (Intel Xeon)."]}}